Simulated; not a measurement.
{"series": ["Diffusion of Rh along interfaces of Mo (bcc), in which the liner or cap changes"], "method": "Plane-wave PAW r²SCAN, at a cutoff of 510 eV, with no spin–orbit coupling, zero-point energy, tunnelling or entropy. The periodic cell has 202 sites and one defect, 7.7 Å from its images. Its size is fixed, as are the atoms at its second interface, 13.0 Å away through the Mo and 12.1 Å on the other side. The perfect crystal's cell has 128 sites, and meshes that are about as dense. A learned potential proposed the defect's forms and the hops between them, some of several atoms at once, from 4.5 Å into the Mo, where heights are negative, to 1.0 Å beyond the interface. The guest wasn't tried on the sites of the Si3N4 or inside that, where it may lie lower. An optimiser of ours then relaxed on r²SCAN's forces the forms that might be lowest, and the forms and saddles of the lowest routes, aiming at 0.03 eV/Å, on 3 k-points and with a Gaussian smearing of 0.25 eV. Those runs had no spin. It passed by those of the host's hops that the potential, corrected by the case's DFT results, put about 0.3 eV or more under their route's top. Hops in which atoms pass from site to site in a ring round the cell were left out. Each relaxed hop was traced from end to end, in steps that move no atom by more than about 1 Å, so a short one may have no points but its ends and its top. No frequencies were calculated. Each energy is a single point on 24 k-points, with a search for lower electronic states, extrapolated from a smearing of 0.15 eV. There the program solves a few k-points and interpolates to the rest, and the search's trials take a coarser mesh. The other methods are such single points on r²SCAN's deciding structures, on 24 k-points, scaled to their own volume of Mo: PBEsol (480 eV, lengths × 0.9932) and RPBE (480 eV, lengths × 1.008). Lengths, charges and moments are r²SCAN's. A route is a chain of hops that carries Rh on without end, at least partly along the named direction, and its migration barrier is its highest point over that defect's lowest form. A guest and its vacancy or extra atom travel together, within about half the cell's width, so routes on which they part are left out. Each activation energy counts from the lowest state in its own cell, so where the interface binds the mover it can have a higher one than the crystal and still carry more. An activation energy adds the cost of forming that defect from the lowest state of Rh in the same cell, with the host's atoms taken from or given to the perfect crystal.", "known_errors": "In random cases without a gap, a second search, twice as hard and on another potential, changed the easiest direction's value by 0.03 eV on average (2% of the mean value), and by over 0.1 eV in 4 of 32, and the other direction's by 0.02 eV on average (1% of the mean value), and by over 0.1 eV in 3 of 32. In tests, mostly of metals' grain boundaries, a new search in a cell of about twice the area changed the easiest direction's value by 0.15 eV on average (8% of the mean value), and by over 0.1 eV in 7 of 12, and the other direction's by 0.13 eV on average (6% of the mean value), and by over 0.1 eV in 3 of 11. One ordered boundary or interface at 0 K isn't a real one, which is more disordered and has many routes.", "lab_check": "This sort missed its lab check, of activation energies along wires' interfaces. Differences between liners or caps were off by 0.39 eV, or 128% of their measured size. Real liners and caps are often amorphous, and ours are crystals.", "clean_interface": {"method": "r²SCAN", "surface_cells_of_wire_and_partner": [15, 2], "angle_between_their_shortest_lattice_vectors_deg": 19.5, "wire_strain_percent": 0, "partner_principal_strains_percent": [3.6, 1.5], "wire_thickness_A": 13.0, "partner_thickness_A": 12.1, "wire_atoms_in_a_full_layer": 15, "wire_atoms_added_at_the_interface": 0, "wires_outer_layers": [{"atoms": 15, "spacing_from_the_partners_first_layer_A": 1.93}], "pairs_across_the_interface": {"Mo-N": {"shortest_A": 2.11, "within_2.7_A": {"pairs_per_nm2": 15.2, "mean_A": 2.3}}, "Mo-Si": {"shortest_A": 2.39, "within_3.18_A": {"pairs_per_nm2": 18.0, "mean_A": 2.68}}}, "work_of_parting_one_layer_within_the_wire_J_m2": 5.85, "found_by": "learned potentials' searches over translations and the number of the wire's atoms, with the lowest forms relaxed in r²SCAN. The orientation and termination were chosen, and the interface was kept sharp."}, "in_the_perfect_crystal": [{"defect": "Rh on a site", "searched": {"PET-MAD": {"starts": 5, "forms": 1}, "r²SCAN": {"forms": 1}}, "forms": [{"form": "A", "Rh": {"neighbours_A": {"Mo": [2.76, 2.76, 2.76, 2.76, 2.77, 2.77, 2.77, 2.77, 3.1, 3.1, 3.1, 3.11, 3.11, 3.11]}, "next_atom_beyond_those_A": 4.45, "Voronoi_volume_A3": 15.9, "from_the_nearest_Mo_site_A": 0.0, "Bader_charge_e": -0.96}, "over_the_lowest_form_eV": {"r²SCAN": 0.0}}], "lowest_form_over_the_lowest_state_of_Rh_here_eV": {"r²SCAN": 0.0, "PBEsol": 0.0, "RPBE": 0.0}}, {"defect": "Rh in place of Mo, with one Mo vacancy", "searched": {"PET-MAD": {"starts": 25, "forms": 6, "paths": 15}, "r²SCAN": {"forms": 2, "paths": 2, "further_tops_looked_at": 1}}, "forms": [{"form": "A", "Rh": {"neighbours_A": {"Mo": [2.73, 2.73, 2.73, 2.75, 2.76, 2.76, 2.76, 3.07, 3.08, 3.08, 3.13, 3.13, 3.13]}, "next_atom_beyond_those_A": 4.41, "Voronoi_volume_A3": 17.2, "from_the_nearest_Mo_site_A": 0.03, "Bader_charge_e": -0.92}, "emptiest_Mo_site_before_it_was_emptied": {"neighbours_A": {"Mo": [2.73, 2.73, 2.73, 2.73, 2.73, 2.73, 2.73, 2.73, 3.15, 3.15, 3.15, 3.15, 3.15, 3.15]}, "next_atom_beyond_those_A": 4.46, "Voronoi_volume_A3": 15.6}, "nearest_atom_to_that_site_now_A": 2.67, "Rh_to_that_A": 2.7, "over_the_lowest_form_eV": {"r²SCAN": 0.0}}, {"form": "B", "Rh": {"neighbours_A": {"Mo": [2.73, 2.73, 2.73, 2.73, 2.78, 2.78, 2.78, 2.78, 3.1, 3.1, 3.1, 3.11, 3.16]}, "next_atom_beyond_those_A": 4.4, "Voronoi_volume_A3": 16.2, "from_the_nearest_Mo_site_A": 0.03, "Bader_charge_e": -1.03}, "emptiest_Mo_site_before_it_was_emptied": {"neighbours_A": {"Mo": [2.73, 2.73, 2.73, 2.73, 2.73, 2.73, 2.73, 2.73, 3.15, 3.15, 3.15, 3.15, 3.15, 3.15]}, "next_atom_beyond_those_A": 4.46, "Voronoi_volume_A3": 15.6}, "nearest_atom_to_that_site_now_A": 2.71, "Rh_to_that_A": 3.12, "over_the_lowest_form_eV": {"r²SCAN": 0.4}}], "lowest_form_over_the_lowest_state_of_Rh_here_eV": {"r²SCAN": 2.57, "PBEsol": 2.52, "RPBE": 2.31}, "main_hops": [{"hop": 1, "between_forms": ["A", "A"], "atoms_that_move_A": [["Rh", 2.67]], "Rh_at_the_top": {"neighbours_A": {"Mo": [2.66, 2.66, 2.66, 2.66, 2.66, 2.66]}, "next_atom_beyond_those_A": 3.35, "Voronoi_volume_A3": 19.1, "Bader_charge_e": -0.73}, "top_over_its_two_ends_eV": {"r²SCAN": [0.95, 0.95]}, "top_over_the_lowest_form_eV": {"r²SCAN": 0.95}}, {"hop": 2, "between_forms": ["A", "B"], "atoms_that_move_A": [["Mo", 2.66]], "Mo_at_the_top": {"neighbours_A": {"Mo": [2.63, 2.63, 2.67, 2.68, 2.73], "Rh": [2.64]}, "next_atom_beyond_those_A": 3.27, "Voronoi_volume_A3": 19.2, "Bader_charge_e": 0.23}, "top_over_its_two_ends_eV": {"r²SCAN": [1.31, 0.91]}, "top_over_the_lowest_form_eV": {"r²SCAN": 1.31}}], "lowest_route_in_any_direction": {"hops_in_a_repeat": 5, "repeat_A": 2.74, "highest_hop": 2, "migration_barrier_eV": {"r²SCAN": 1.31, "PBEsol": 1.18, "RPBE": 1.15}}}, {"defect": "Rh as an interstitial, or on a site beside an interstitial Mo atom", "not_calculated": "The learned potential put this defect's forms, and any routes that it found, over 1 eV above another's."}], "at_the_interface": [{"defect": "Rh on a site", "searched": {"PET-MAD": {"starts": 46, "forms": 31}, "r²SCAN": {"forms": 2}}, "forms": [{"form": "A", "Rh": {"height_A": -1.16, "neighbours_A": {"Si": [2.32], "Mo": [2.55, 2.68, 2.7, 2.76, 2.78, 2.86, 2.92, 3.02, 3.03]}, "next_atom_beyond_those_A": 3.11, "Voronoi_volume_A3": 15.4, "from_the_nearest_Mo_site_A": 0.16, "Bader_charge_e": -1.19}, "over_the_lowest_form_eV": {"r²SCAN": 0.0}}], "lowest_form_over_the_lowest_state_of_Rh_here_eV": {"r²SCAN": 0.0, "PBEsol": 0.0, "RPBE": 0.0}}, {"defect": "Rh in place of Mo, with one Mo vacancy", "searched": {"PET-MAD": {"starts": 330, "forms": 333, "paths": 398}, "r²SCAN": {"forms": 31, "paths": 23, "further_tops_looked_at": 10}}, "forms": [{"form": "A", "Rh": {"height_A": -1.18, "neighbours_A": {"Si": [2.35], "Mo": [2.53, 2.68, 2.71, 2.74, 2.75, 2.8, 2.92, 2.99]}, "next_atom_beyond_those_A": 3.08, "Voronoi_volume_A3": 15.6, "from_the_nearest_Mo_site_A": 0.14, "Bader_charge_e": -1.11}, "emptiest_Mo_site_before_it_was_emptied": {"height_A": -0.87, "neighbours_A": {"N": [2.23, 2.56], "Si": [2.61, 2.66], "Mo": [2.72, 2.78, 2.8, 2.81, 2.84, 2.94]}, "next_atom_beyond_those_A": 3.13, "Voronoi_volume_A3": 14.8}, "nearest_atom_to_that_site_now_A": 2.1, "Rh_to_that_A": 3.07, "over_the_lowest_form_eV": {"r²SCAN": 0.0}}, {"form": "B", "Rh": {"height_A": -1.18, "neighbours_A": {"Si": [2.36], "Mo": [2.57, 2.62, 2.76, 2.78, 2.88, 2.92, 2.99, 3.03]}, "next_atom_beyond_those_A": 3.14, "Voronoi_volume_A3": 17.1, "from_the_nearest_Mo_site_A": 0.02, "Bader_charge_e": -1.1}, "emptiest_Mo_site_before_it_was_emptied": {"height_A": -3.22, "neighbours_A": {"Mo": [2.62, 2.65, 2.68, 2.71, 2.71, 2.72, 2.75, 2.8, 3.1, 3.11, 3.13, 3.15, 3.23, 3.25]}, "next_atom_beyond_those_A": 4.3, "Voronoi_volume_A3": 15.3}, "nearest_atom_to_that_site_now_A": 2.61, "Rh_to_that_A": 2.61, "over_the_lowest_form_eV": {"r²SCAN": 1.71}}, {"form": "C", "Rh": {"height_A": -3.07, "neighbours_A": {"Mo": [2.68, 2.71, 2.73, 2.76, 2.76, 2.79, 2.82, 2.94, 2.94, 3.1, 3.11, 3.14, 3.24]}, "next_atom_beyond_those_A": 4.15, "Voronoi_volume_A3": 16.9, "from_the_nearest_Mo_site_A": 0.17, "Bader_charge_e": -0.91}, "emptiest_Mo_site_before_it_was_emptied": {"height_A": -1.17, "neighbours_A": {"Si": [2.48], "Mo": [2.54, 2.62, 2.65, 2.7, 2.71, 2.79, 3.01, 3.04, 3.06], "N": [3.11]}, "next_atom_beyond_those_A": 3.2, "Voronoi_volume_A3": 15.3}, "nearest_atom_to_that_site_now_A": 2.39, "Rh_to_that_A": 2.46, "over_the_lowest_form_eV": {"r²SCAN": 1.88}}], "lowest_form_over_the_lowest_state_of_Rh_here_eV": {"r²SCAN": 1.15, "PBEsol": 1.24, "RPBE": 0.99}, "main_hops": [{"hop": 1, "between_forms": ["one that isn't listed", "one that isn't listed"], "atoms_that_move_A": [["Mo", 2.19]], "Mo_at_the_top": {"height_A": -0.94, "neighbours_A": {"N": [2.04]}, "next_atom_beyond_those_A": 2.6, "Voronoi_volume_A3": 17.7, "Bader_charge_e": 0.61}, "top_over_the_lowest_form_eV": {"r²SCAN": 3.04}}, {"hop": 2, "between_forms": ["one that isn't listed", "one that isn't listed"], "atoms_that_move_A": [["Mo", 2.67]], "Mo_at_the_top": {"height_A": -1.13, "neighbours_A": {"N": [2.32, 2.96], "Mo": [2.5, 2.59, 2.86], "Si": [2.54, 2.79], "Rh": [2.66]}, "next_atom_beyond_those_A": 3.08, "Voronoi_volume_A3": 17.4, "Bader_charge_e": 0.42}, "top_over_the_lowest_form_eV": {"r²SCAN": 3.06}}, {"hop": 3, "between_forms": ["B", "C"], "atoms_that_move_A": [["Rh", 2.45]], "Rh_at_the_top": {"height_A": -1.94, "neighbours_A": {"Mo": [2.59, 2.59, 2.63, 2.69, 2.71, 2.77]}, "next_atom_beyond_those_A": 3.06, "Voronoi_volume_A3": 18.7, "Bader_charge_e": -0.74}, "top_over_its_two_ends_eV": {"r²SCAN": [1.38, 1.21]}, "top_over_the_lowest_form_eV": {"r²SCAN": 3.1}}], "lowest_route_along_[-111]": {"highest_hop": 3, "migration_barrier_eV": {"r²SCAN": 3.1, "PBEsol": 2.94, "RPBE": 2.8}}, "lowest_route_along_[1-12]": {"highest_hop": 3, "migration_barrier_eV": {"r²SCAN": 3.1, "PBEsol": 2.94, "RPBE": 2.8}}}, {"defect": "Rh as an interstitial, or on a site beside an interstitial Mo atom", "searched": {"PET-MAD": {"starts": 312, "paths": 674}, "r²SCAN": {"paths": 18, "further_tops_looked_at": 1}}, "lowest_form_over_the_lowest_state_of_Rh_here_eV": {"r²SCAN": 1.19, "PBEsol": 1.23, "RPBE": 1.29}, "main_hops": [{"hop": 1, "between_forms": ["one that isn't listed", "one that isn't listed"], "atoms_that_move_A": [["Rh", 3.8]], "Rh_at_the_top": {"height_A": 0.56, "neighbours_A": {"N": [2.09, 2.15, 2.64], "Si": [2.3], "Mo": [2.47, 2.49, 2.57]}, "next_atom_beyond_those_A": 2.66, "Voronoi_volume_A3": 12.5, "Bader_charge_e": -0.51}, "top_over_the_lowest_form_eV": {"r²SCAN": 3.21}}, {"hop": 2, "between_forms": ["one that isn't listed", "one that isn't listed"], "atoms_that_move_A": [["Rh", 2.72]], "Rh_at_the_top": {"height_A": 0.37, "neighbours_A": {"N": [2.12, 2.31], "Mo": [2.27, 2.44, 2.67], "Si": [2.34, 2.7]}, "next_atom_beyond_those_A": 2.84, "Voronoi_volume_A3": 13.2, "Bader_charge_e": -0.4}, "top_over_the_lowest_form_eV": {"r²SCAN": 3.21}}, {"hop": 3, "between_forms": ["E", "B"], "atoms_that_move_A": [["Rh", 3.09]], "Rh_at_the_top": {"height_A": 0.41, "neighbours_A": {"N": [1.97, 2.59], "Si": [2.28, 2.36], "Mo": [2.33, 2.56, 2.64]}, "next_atom_beyond_those_A": 2.91, "Voronoi_volume_A3": 14.3, "Bader_charge_e": -0.66}}, {"hop": 4, "between_forms": ["C", "D"], "atoms_that_move_A": [["Rh", 2.57]], "Rh_at_the_top": {"height_A": 0.47, "neighbours_A": {"Si": [2.24, 2.36], "Mo": [2.25, 2.59, 2.78], "N": [2.35, 2.38, 2.59, 2.81]}, "next_atom_beyond_those_A": 3.19, "Voronoi_volume_A3": 13.5, "Bader_charge_e": -0.58}, "top_over_its_two_ends_eV": {"r²SCAN": [1.09, 0.87]}, "top_over_the_lowest_form_eV": {"r²SCAN": 3.43}}], "lowest_route_along_[-111]": {"hops_in_a_repeat": 11, "repeat_A": {"[-111]": 13.64, "[1-12]": 0.0}, "highest_hop": 3}, "lowest_route_along_[1-12]": {"hops_in_a_repeat": 5, "repeat_A": {"[-111]": 0.0, "[1-12]": 7.72}, "highest_hop": 4, "migration_barrier_eV": {"r²SCAN": 3.43, "PBEsol": 3.5, "RPBE": 3.13}}}], "result": {"in the perfect crystal": {"carried_in_r²SCAN_by": "Rh in place of Mo, with one Mo vacancy", "activation_energy_eV": {"r²SCAN": 3.88, "PBEsol": 3.71, "RPBE": 3.46}}, "along [-111]": {"carried_in_r²SCAN_by": "Rh in place of Mo, with one Mo vacancy", "activation_energy_eV": {"r²SCAN": 4.24, "PBEsol": 4.18, "RPBE": 3.8}}, "along [1-12]": {"carried_in_r²SCAN_by": "Rh in place of Mo, with one Mo vacancy", "activation_energy_eV": {"r²SCAN": 4.24, "PBEsol": 4.18, "RPBE": 3.8}}, "segregation_energy_eV_negative_if_bound": {"r²SCAN": -1.82, "PBEsol": -1.71, "RPBE": -1.65}, "easiest_top_over_the_lowest_state_in_the_perfect_crystal_eV": {"r²SCAN": 2.43, "PBEsol": 2.47, "RPBE": 2.15}, "easiest_direction_less_the_perfect_crystal_eV": {"r²SCAN": 0.36, "PBEsol": 0.48, "RPBE": 0.33}, "agreement": "The methods agree on the sign. In r²SCAN, PBEsol and RPBE the activation energy is higher along the interface. They span 0.15 eV, or 31% of the largest.", "with_the_segregation_energy_counted": {"about": "That difference plus the segregation energy is the change in the activation energy of the flux of Rh, while it's dilute and in equilibrium with the perfect crystal. A strongly bound one soon fills its sites, and then gains less.", "easiest_direction_less_the_perfect_crystal_eV": {"r²SCAN": -1.45, "PBEsol": -1.23, "RPBE": -1.32}, "agreement": "The methods agree on the sign. In r²SCAN, PBEsol and RPBE that flux has a lower activation energy along the interface. They span 0.22 eV, or 15% of the largest."}, "log10_rates": {"about": "The common logarithm of (kT/h) exp(−E/kT), per second, with that activation energy as E. The prefactor is assumed, and entropies and correlation are left out, so it may be off by a few powers of ten.", "at_100_C": {"easiest direction": {"r²SCAN": -44.4, "PBEsol": -43.6, "RPBE": -38.4, "spread": 6.0}, "perfect crystal": {"r²SCAN": -39.5, "PBEsol": -37.2, "RPBE": -33.8, "spread": 5.7}}, "at_400_C": {"easiest direction": {"r²SCAN": -18.6, "PBEsol": -18.1, "RPBE": -15.3, "spread": 3.3}, "perfect crystal": {"r²SCAN": -15.9, "PBEsol": -14.6, "RPBE": -12.8, "spread": 3.1}}}}, "structures": {"of": "Rh in place of Mo, with one Mo vacancy, at the interface, relaxed in r²SCAN", "cell_A": [[0.0, 7.7175, 0.0], [-13.6428, 0.0, 0.0], [-1.589, -1.1952, 25.0863]], "interface_at_z_A": 12.54, "symbols": "Si Si Si N N N N Si Si Si N N N N Si Si Si N N N N Si Si Si N N N N Mo Mo Mo Mo Mo Mo Mo Mo Mo Mo Mo Mo Mo Mo Mo Si Si Si N N N N Si Si Si N N N N Si Si Si N N N N Si Si Si N N N N Si Si Si N N N N Si Si Si N N N N Si Si Si N N N N Si Si Si N N N N Si Si Si N N N N Si Si Si N N N N Si Si Si N N N N Si Si Si N N N N Mo Mo Mo Mo Mo Mo Mo Mo Mo Mo Mo Mo Mo Mo Mo Mo Mo Mo Mo Mo Mo Mo Mo Mo Mo Mo Mo Mo Mo Mo Mo Mo Mo Mo Mo Mo Mo Mo Mo Mo Mo Mo Mo Mo Mo Mo Mo Mo Mo Mo Mo Mo Mo Mo Mo Mo Mo Mo Mo Mo Mo Mo Mo Mo Mo Mo Mo Mo Mo Mo Mo Mo Mo Rh", "lowest_form_A": [[9.63, -4.1, 22.18], [-1.19, -5.26, 22.12], [12.06, -2.25, 22.22], [11.38, -3.87, 22.22], [2.11, -6.22, 22.03], [4.59, -2.75, 22.1], [0.18, -2.31, 22.12], [2.8, -7.81, 22.19], [5.65, -1.38, 22.23], [5.24, -6.07, 22.21], [4.56, -7.69, 22.33], [8.88, -2.52, 22.06], [11.42, -6.69, 22.07], [7.01, -6.26, 22.09], [4.11, -3.5, 23.59], [1.15, -2.23, 23.54], [1.59, -5.35, 23.43], [2.31, -3.69, 23.6], [11.53, -1.48, 23.74], [9.19, -5.05, 23.57], [-0.11, -5.2, 23.43], [10.86, -7.47, 23.51], [8.02, -6.38, 23.5], [8.47, -1.66, 23.51], [9.13, -7.75, 23.43], [4.64, -5.18, 23.58], [2.15, -8.51, 23.64], [6.74, -1.38, 23.62], [0.75, -1.39, 0.42], [13.55, -6.65, 0.54], [12.49, -4.07, 0.39], [3.42, -1.67, 0.67], [2.6, -6.6, 0.42], [1.51, -4.14, 0.4], [6.21, -1.46, 0.73], [5.22, -6.84, 0.3], [4.5, -4.03, 0.4], [8.9, -1.39, 0.49], [7.96, -6.63, 0.38], [7.21, -4.07, 0.36], [11.67, -1.36, 0.4], [10.69, -6.55, 0.6], [9.84, -3.82, 0.47], [9.58, -4.12, 13.38], [-0.65, -4.44, 13.58], [11.95, -2.08, 13.45], [11.34, -3.8, 13.37], [2.08, -6.3, 13.34], [4.47, -2.73, 13.51], [-0.05, -2.75, 13.76], [2.72, -8.02, 13.56], [5.58, -1.38, 13.59], [5.1, -6.11, 13.58], [4.45, -7.75, 13.66], [8.88, -2.51, 13.48], [11.26, -6.98, 13.14], [6.83, -6.36, 13.44], [4.0, -3.64, 14.9], [1.16, -2.49, 14.99], [1.6, -5.49, 14.85], [2.25, -3.86, 14.83], [11.51, -1.37, 14.96], [9.07, -4.93, 14.87], [-0.15, -5.29, 14.98], [10.8, -7.5, 14.77], [7.96, -6.29, 14.8], [8.36, -1.62, 14.85], [9.02, -7.7, 14.71], [4.71, -5.23, 15.01], [2.17, -1.06, 15.01], [6.6, -1.44, 14.98], [9.59, -4.06, 16.3], [12.4, -5.29, 16.33], [12.06, -2.25, 16.37], [11.36, -3.86, 16.28], [2.05, -6.31, 16.33], [4.51, -2.81, 16.37], [0.18, -2.41, 16.43], [2.78, -7.91, 16.42], [5.58, -1.42, 16.41], [5.26, -6.1, 16.41], [4.54, -7.72, 16.4], [8.84, -2.45, 16.32], [11.32, -6.68, 16.26], [7.02, -6.26, 16.32], [4.01, -3.65, 17.82], [1.19, -2.42, 17.85], [1.52, -5.45, 17.76], [2.24, -3.84, 17.79], [11.57, -1.4, 17.81], [9.09, -4.88, 17.77], [-0.25, -5.32, 17.78], [10.82, -7.52, 17.73], [8.02, -6.29, 17.75], [8.35, -1.61, 17.77], [9.06, -7.71, 17.73], [4.78, -5.24, 17.84], [2.26, -1.01, 17.86], [6.58, -1.44, 17.84], [9.61, -4.06, 19.23], [12.41, -5.28, 19.22], [12.07, -2.24, 19.27], [11.37, -3.86, 19.24], [2.04, -6.28, 19.21], [4.53, -2.81, 19.25], [0.2, -2.37, 19.28], [2.8, -7.87, 19.29], [5.6, -1.4, 19.29], [5.28, -6.08, 19.29], [4.56, -7.69, 19.32], [8.84, -2.46, 19.22], [11.35, -6.7, 19.19], [7.04, -6.26, 19.22], [4.04, -3.63, 20.7], [1.21, -2.37, 20.7], [1.54, -5.4, 20.62], [2.26, -3.79, 20.71], [11.56, -1.42, 20.73], [9.12, -4.91, 20.68], [-0.23, -5.27, 20.64], [10.84, -7.53, 20.64], [8.03, -6.29, 20.66], [8.36, -1.62, 20.66], [9.08, -7.72, 20.67], [4.78, -5.23, 20.73], [2.28, -8.68, 20.74], [6.6, -1.41, 20.73], [13.48, -2.74, 2.61], [12.57, -0.18, 2.68], [11.67, -5.27, 2.67], [2.57, -2.8, 2.69], [1.66, -0.2, 2.65], [0.74, -5.32, 2.71], [5.34, -2.79, 2.75], [4.4, -0.17, 2.69], [3.49, -5.36, 2.58], [8.05, -2.75, 2.73], [7.15, -7.82, 2.73], [6.24, -5.31, 2.61], [10.76, -2.7, 2.68], [9.84, -0.16, 2.69], [8.94, -5.28, 2.68], [12.58, -4.01, 4.92], [11.68, -1.45, 4.92], [10.77, -6.59, 4.92], [1.66, -4.05, 4.9], [0.75, -1.46, 4.9], [-0.15, -6.6, 4.9], [4.4, -4.05, 4.9], [3.48, -1.46, 4.91], [2.58, -6.62, 4.91], [7.14, -4.04, 4.93], [6.22, -1.46, 4.93], [5.3, -6.6, 4.89], [9.87, -4.02, 4.93], [8.94, -1.45, 4.93], [8.05, -6.59, 4.9], [11.68, -5.31, 7.15], [10.77, -2.72, 7.16], [9.87, -7.88, 7.17], [0.75, -5.31, 7.14], [-0.16, -2.74, 7.16], [12.56, -7.87, 7.18], [3.49, -5.32, 7.12], [2.58, -2.75, 7.13], [1.66, -7.89, 7.13], [6.24, -5.3, 7.14], [5.31, -2.74, 7.14], [4.41, -7.88, 7.12], [8.99, -5.29, 7.17], [8.05, -2.72, 7.15], [7.14, -7.88, 7.14], [10.74, -6.59, 9.46], [9.92, -3.95, 9.37], [8.96, -1.47, 9.45], [-0.17, -6.56, 9.38], [12.57, -4.0, 9.39], [11.65, -1.43, 9.49], [2.58, -6.57, 9.33], [1.7, -4.05, 9.38], [0.76, -1.45, 9.35], [5.33, -6.58, 9.34], [4.41, -4.01, 9.35], [3.49, -1.48, 9.36], [8.02, -6.67, 9.35], [7.16, -4.02, 9.34], [6.24, -1.45, 9.36], [9.86, -7.78, 11.69], [7.98, -2.6, 11.66], [12.55, -7.93, 11.65], [11.64, -5.44, 11.7], [1.63, -7.84, 11.45], [0.75, -5.37, 11.58], [0.08, -2.72, 11.54], [4.48, -7.87, 11.4], [3.46, -5.35, 11.59], [2.63, -2.68, 11.61], [7.22, -7.71, 11.65], [6.23, -5.28, 11.51], [5.38, -2.84, 11.56], [8.93, -5.16, 11.37]], "top_of_the_easiest_route_A": [[9.63, -4.1, 22.18], [-1.19, -5.26, 22.12], [12.06, -2.25, 22.22], [11.38, -3.87, 22.22], [2.11, -6.22, 22.03], [4.59, -2.75, 22.1], [0.18, -2.31, 22.12], [2.8, -7.81, 22.19], [5.65, -1.38, 22.23], [5.24, -6.07, 22.21], [4.56, -7.69, 22.33], [8.88, -2.52, 22.06], [11.42, -6.69, 22.07], [7.01, -6.26, 22.09], [4.11, -3.5, 23.59], [1.15, -2.23, 23.54], [1.59, -5.35, 23.43], [2.31, -3.69, 23.6], [11.53, -1.48, 23.74], [9.19, -5.05, 23.57], [-0.11, -5.2, 23.43], [10.86, -7.47, 23.51], [8.02, -6.38, 23.5], [8.47, -1.66, 23.51], [9.13, -7.75, 23.43], [4.64, -5.18, 23.58], [2.15, -8.51, 23.64], [6.74, -1.38, 23.62], [0.75, -1.39, 0.42], [13.55, -6.65, 0.54], [12.49, -4.07, 0.39], [3.42, -1.67, 0.67], [2.6, -6.6, 0.42], [1.51, -4.14, 0.4], [6.21, -1.46, 0.73], [5.22, -6.84, 0.3], [4.5, -4.03, 0.4], [8.9, -1.39, 0.49], [7.96, -6.63, 0.38], [7.21, -4.07, 0.36], [11.67, -1.36, 0.4], [10.69, -6.55, 0.6], [9.84, -3.82, 0.47], [9.42, -4.16, 13.39], [-0.76, -4.4, 13.53], [12.33, -1.56, 13.48], [11.17, -4.15, 13.22], [2.06, -6.32, 13.32], [4.48, -2.75, 13.5], [-0.08, -2.76, 13.8], [2.71, -8.05, 13.57], [5.6, -1.38, 13.58], [5.07, -6.14, 13.59], [4.42, -7.78, 13.68], [8.96, -2.49, 13.5], [11.22, -7.06, 13.12], [6.8, -6.39, 13.44], [3.99, -3.66, 14.9], [1.16, -2.54, 15.01], [1.55, -5.51, 14.82], [2.24, -3.89, 14.83], [11.59, -1.27, 14.99], [8.97, -4.94, 14.88], [-0.2, -5.28, 14.93], [10.76, -7.46, 14.8], [7.88, -6.32, 14.81], [8.35, -1.62, 14.86], [9.0, -7.7, 14.71], [4.69, -5.25, 15.02], [2.14, -1.08, 15.02], [6.59, -1.47, 15.0], [9.56, -4.06, 16.29], [12.38, -5.27, 16.3], [12.06, -2.24, 16.36], [11.33, -3.84, 16.23], [2.01, -6.33, 16.31], [4.49, -2.83, 16.37], [0.18, -2.44, 16.45], [2.75, -7.93, 16.42], [5.57, -1.43, 16.41], [5.22, -6.12, 16.42], [4.51, -7.74, 16.4], [8.84, -2.45, 16.32], [11.27, -6.63, 16.27], [6.98, -6.3, 16.34], [3.99, -3.66, 17.82], [1.18, -2.43, 17.86], [1.5, -5.46, 17.75], [2.23, -3.85, 17.79], [11.57, -1.39, 17.81], [9.07, -4.88, 17.76], [-0.27, -5.32, 17.75], [10.81, -7.51, 17.74], [8.01, -6.29, 17.76], [8.34, -1.61, 17.77], [9.05, -7.71, 17.73], [4.76, -5.25, 17.85], [2.25, -1.02, 17.87], [6.57, -1.45, 17.84], [9.6, -4.06, 19.23], [12.4, -5.28, 19.21], [12.06, -2.24, 19.27], [11.36, -3.86, 19.22], [2.02, -6.28, 19.2], [4.52, -2.81, 19.25], [0.19, -2.38, 19.29], [2.78, -7.87, 19.29], [5.59, -1.41, 19.3], [5.27, -6.09, 19.29], [4.55, -7.7, 19.32], [8.83, -2.46, 19.21], [11.34, -6.69, 19.19], [7.03, -6.26, 19.22], [4.03, -3.63, 20.71], [1.21, -2.37, 20.71], [1.53, -5.4, 20.62], [2.25, -3.79, 20.71], [11.56, -1.42, 20.73], [9.12, -4.9, 20.68], [-0.24, -5.27, 20.63], [10.84, -7.53, 20.65], [8.03, -6.29, 20.66], [8.36, -1.62, 20.66], [9.07, -7.72, 20.67], [4.78, -5.24, 20.73], [2.28, -8.68, 20.74], [6.6, -1.41, 20.73], [13.48, -2.74, 2.61], [12.58, -0.18, 2.68], [11.68, -5.27, 2.67], [2.58, -2.81, 2.69], [1.67, -0.2, 2.65], [0.75, -5.32, 2.7], [5.34, -2.79, 2.75], [4.41, -0.17, 2.69], [3.5, -5.36, 2.58], [8.06, -2.74, 2.74], [7.15, -7.82, 2.73], [6.24, -5.31, 2.61], [10.76, -2.7, 2.68], [9.84, -0.16, 2.69], [8.95, -5.28, 2.69], [12.59, -4.01, 4.92], [11.68, -1.44, 4.91], [10.78, -6.59, 4.92], [1.68, -4.04, 4.9], [0.77, -1.46, 4.89], [-0.14, -6.59, 4.89], [4.42, -4.04, 4.91], [3.5, -1.46, 4.92], [2.6, -6.61, 4.91], [7.15, -4.03, 4.93], [6.24, -1.44, 4.95], [5.31, -6.6, 4.9], [9.88, -4.02, 4.94], [8.96, -1.45, 4.93], [8.05, -6.58, 4.91], [11.69, -5.29, 7.14], [10.77, -2.73, 7.17], [9.86, -7.86, 7.15], [0.78, -5.31, 7.14], [-0.14, -2.74, 7.16], [12.6, -7.89, 7.12], [3.52, -5.31, 7.12], [2.59, -2.75, 7.13], [1.69, -7.88, 7.13], [6.26, -5.3, 7.14], [5.33, -2.73, 7.14], [4.44, -7.88, 7.14], [8.95, -5.32, 7.2], [8.08, -2.72, 7.17], [7.15, -7.87, 7.15], [10.82, -6.61, 9.32], [9.91, -3.96, 9.4], [8.92, -1.36, 9.44], [-0.17, -6.55, 9.35], [12.59, -3.99, 9.39], [11.67, -1.42, 9.41], [2.62, -6.58, 9.33], [1.72, -4.05, 9.39], [0.79, -1.45, 9.34], [5.43, -6.58, 9.36], [4.44, -4.03, 9.35], [3.52, -1.49, 9.36], [7.18, -4.03, 9.32], [6.28, -1.47, 9.37], [9.86, -7.96, 11.81], [8.06, -2.8, 11.58], [12.6, -7.88, 11.55], [11.49, -5.53, 11.62], [10.81, -2.68, 11.63], [1.64, -7.85, 11.46], [0.73, -5.35, 11.56], [0.06, -2.74, 11.52], [4.48, -7.88, 11.41], [3.49, -5.4, 11.6], [2.71, -2.67, 11.61], [7.09, -7.94, 11.68], [6.28, -5.33, 11.52], [5.37, -2.92, 11.56], [8.65, -6.01, 10.6]]}, "run_times": ["search for forms and paths on the learned potential PET-MAD, 30 runs (127 to 203 atoms): 1 to 4,445 s each on 8 vCPUs (AMD EPYC 9755, AMD EPYC 9845).", "search for forms and paths on the learned potential PET-MAD, 2 runs (201 to 203 atoms): 4,878 to 6,405 s each on 16 vCPUs (Intel Xeon 6975P-C).", "force constants on the learned potential PET-MAD, from which DFT's optimiser starts, 27 runs (201 to 203 atoms): 69 to 633 s each on 8 vCPUs (AMD EPYC 9755).", "r²SCAN relaxations of forms, paths and saddles in the DFT code, 33 runs (201 to 203 atoms): 11 to 432 s each on one H100.", "r²SCAN single point, with a search for lower electronic states, in the DFT code, 21 runs (127 to 203 atoms): 38 to 83 s each on one H100.", "PBEsol stresses of the perfect crystal, for its lattice, in the DFT code (1 atoms): 5 s on 16 vCPUs (AMD EPYC).", "PBEsol single point, with a search for lower electronic states, in the DFT code, 11 runs (127 to 203 atoms): 25 to 29 s each on one H100.", "RPBE stresses of the perfect crystal, for its lattice, in the DFT code (1 atoms): 4 s on 16 vCPUs (AMD EPYC).", "RPBE single point, with a search for lower electronic states, in the DFT code, 11 runs (127 to 203 atoms): 19 to 42 s each on one H100.", "r²SCAN single point, with a search for lower electronic states, in the DFT code (202 atoms): 45 s on one H200.", "PBEsol single point, with a search for lower electronic states, in the DFT code (202 atoms): 24 s on one H200.", "RPBE single point, with a search for lower electronic states, in the DFT code (202 atoms): 27 s on one H200.", "r²SCAN relaxations of forms, paths and saddles in the DFT code, 5 runs (127 to 128 atoms): 455 to 1,523 s each on 8 vCPUs (AMD EPYC 9755).", "r²SCAN single point, with a search for lower electronic states, in the DFT code (128 atoms): 387 s on 16 vCPUs (AMD EPYC).", "PBEsol single point, with a search for lower electronic states, in the DFT code (128 atoms): 217 s on 16 vCPUs (AMD EPYC).", "RPBE single point, with a search for lower electronic states, in the DFT code (128 atoms): 160 s on 16 vCPUs (AMD EPYC)."]}